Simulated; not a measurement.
{"formula": "C4H12Cl4S2Sn", "space_group": "P2_1/c", "property": "orbital make-up of the electronic states", "method": {"name": "r²SCAN+rVV10, with Löwdin's projections of the states", "program": "our DFT code", "known_error": "In our tests on 61 crystals, our DFT code and VASP agreed within 0.05 eV on a centre and 1 point on a share nine times in ten, but another choice of orbitals often changes a share by 10 to 60% of itself, and typically moves a centre by 0.1 eV, or by 0.3 for an early metal's d and 0.7 for a metal's p."}, "notes": ["Our DFT code projects the states on free atoms' orbitals, made orthogonal by Löwdin's method, and our own script averages over energy, so counts and shares are approximate.", "A shell's centre is the mean energy of the middle 80% of its filled states, over all its element's atoms, and its marks are the means around their 10% and 90% points. Its count includes its share of the bonds, so a formally empty shell has one too.", "Energies are from the valence-band top, and states are counted down to −12 eV, or −17 for Sn 5s, Sn 5p, C 2p, S 3p and Cl 3p. A shell may have gaps between its marks, so its centre is a mean and needn't be a level. Weight in a distant band can pull a mark far out, and the centre too.", "The shares of the highest filled and the lowest empty state are means over any states that are degenerate with them. Those within 0.3 eV can differ, since a flatter band nearby can outweigh that state.", "The rest of the states lies in shells that aren't named, such as most elements' outer s, or in no orbital, as between the atoms.", "These states are calculated without spin–orbit coupling, which would split Sn 5p.", "The remaining notes are on the crystal's structure and ground state.", "In a crystal of molecules, the gap in r²SCAN+rVV10 was typically 35 to 45% narrower than by G₀W₀ in our tests."], "values": {"filled_shells": {"Sn 5s": {"electrons_per_atom": 1.1, "centre_eV": -7.58, "lower_mark_eV": -14.5, "upper_mark_eV": -4.7}, "Sn 5p": {"electrons_per_atom": 1.8, "centre_eV": null, "lower_mark_eV": null, "upper_mark_eV": -2.2}, "C 2p": {"electrons_per_atom": 3.4, "centre_eV": null, "lower_mark_eV": null, "upper_mark_eV": -2.5}, "H 1s": {"electrons_per_atom": 0.6, "centre_eV": -4.57, "lower_mark_eV": -8.4, "upper_mark_eV": -2.2}, "S 3p": {"electrons_per_atom": 4.0, "centre_eV": null, "lower_mark_eV": null, "upper_mark_eV": -0.3}, "Cl 3p": {"electrons_per_atom": 5.5, "centre_eV": -1.31, "lower_mark_eV": -3.4, "upper_mark_eV": -0.5}}, "shares_within_0.3_eV_of_the_valence_band_top_percent": {"Cl 3p": 52, "S 3p": 37, "H 1s": 5, "C 2p": 3, "Sn 5s": 1, "the rest": 1}, "shares_within_0.3_eV_of_the_conduction_band_bottom_percent": {"Sn 5s": 40, "Cl 3p": 32, "S 3p": 17, "H 1s": 3, "C 2p": 1, "the rest": 7}, "shares_of_the_highest_filled_state_percent": {"S 3p": 47, "Cl 3p": 41, "H 1s": 6, "C 2p": 4, "Sn 5s": 1, "the rest": 1}, "shares_of_the_lowest_empty_state_percent": {"Sn 5s": 39, "Cl 3p": 30, "S 3p": 19, "H 1s": 3, "C 2p": 1, "the rest": 8}}, "structure": {"cell": {"a": 6.435, "b": 12.407, "c": 8.54, "beta": 117.6}, "sites": [["Sn", "2a", 0, 0, 0], ["C", "4e", 0.1184, 0.2288, 0.6204], ["C", "4e", 0.4533, 0.1335, 0.3536], ["H", "4e", -0.0009, 0.2545, 0.6711], ["H", "4e", 0.0197, 0.1997, 0.4854], ["H", "4e", 0.2366, 0.166, 0.7032], ["H", "4e", 0.3291, 0.1101, 0.401], ["H", "4e", 0.4224, 0.5689, 0.125], ["H", "4e", 0.4547, 0.7074, 0.0831], ["S", "4e", 0.2989, 0.1603, 0.1197], ["Cl", "4e", 0.138, 0.5407, 0.2844], ["Cl", "4e", 0.2898, 0.6225, 0.71]], "relaxed_in": "r²SCAN+rVV10", "starting_structure": "a measured one from the Crystallography Open Database"}, "ground_state": {"method": "r²SCAN+rVV10", "program": "our DFT code", "energy_above_hull_meV_per_atom": 0, "magnetic_order": "none"}, "notes_on_the_results": {"notes": ["Part of Sn 5p lies far down, among the s bands, which pull its lower mark down to −14.1 eV, and can pull its centre too, which comes out at −6.25 eV, so neither is given as a value.", "Part of C 2p lies far down, among the s bands, which pull its lower mark down to −6.9 eV, and can pull its centre too, which comes out at −4.39 eV, so neither is given as a value.", "Part of S 3p lies far down, among the s bands, which pull its lower mark down to −8.5 eV, and can pull its centre too, which comes out at −2.96 eV, so neither is given as a value."]}, "run_times": {"this_property": ["Our DFT code, r²SCAN+rVV10 single point with density of states (46 atoms, 48 k-points, 360-point k-mesh for the density of states): 78 s on 16 vCPUs (AMD EPYC)."]}}